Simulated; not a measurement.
{"formula": "PdTi3S6", "space_group": "R-3", "property": "plasma frequency and Fermi velocity", "method": {"name": "r²SCAN", "program": "The DFT code and BoltzTraP2 26.3.1", "known_error": "In our tests on 28 metals, its plasma frequencies missed the measured ones by 13% in the median and were mostly too high, most of all in the magnets Fe and FeSn, at 1.7 and 2.6 times the measured."}, "notes": ["BoltzTraP2 interpolated the bands from 1784 irreducible k-points. The sums over the Fermi surface are at 300 K, without spin–orbit coupling. The plasma frequency is Drude's, unscreened. All electrons are taken to have one mean free path λ, which isn't calculated. Correlations that make electrons heavier are left out."], "values": {"plasma_frequency_eV": 1.82, "rms_fermi_velocity_1e5_m_per_s": 3.11, "resistivity_times_mean_free_path_1e-16_ohm_m2": 47.9, "lowest_plasma_frequency_eV": 1.59, "highest_plasma_frequency_eV": 2.2, "resistivity_times_mean_free_path_along_best_axis_1e-16_ohm_m2": 33.9, "resistivity_times_mean_free_path_along_worst_axis_1e-16_ohm_m2": 60.5}, "structure": {"cell": {"a": 5.938, "c": 17.775}, "sites": [["Pd", "3a", 0, 0, 0], ["Ti", "3b", 0, 0, 0.5], ["Ti", "6c", 0, 0, 0.1708], ["S", "18f", 0.0018, 0.335, 0.0868]], "relaxed_in": "r²SCAN", "starting_structure": "a calculated one from the Alexandria database"}, "ground_state": {"method": "r²SCAN", "program": "dft", "energy_above_hull_meV_per_atom": 0, "magnetic_order": "none"}, "notes_on_the_results": {"notes": ["The plasma frequency is 1.59 eV in the ab plane and 2.20 along c, with a root mean square of 1.82. On their own k-mesh, these sums have 0.24 states per eV and atom at the Fermi level.", "The resistivity times λ is 60.5 × 10⁻¹⁶ Ω m² in the ab plane and 33.9 along c, with a harmonic mean of 47.9."]}, "run_times": {"this_property": ["r²SCAN single point with band energies, 7 runs (10 atoms, 245 k-points): from 8 s (bands at 78 k-points) to 32 s (bands at 1,784 k-points) on 16 vCPUs (AMD EPYC), summing to 1.9 min.", "BoltzTraP2, band interpolation and Boltzmann transport, 4 runs (10 atoms, 5 bands): from 3 s (78 irreducible k-points) to 15 s (1,784 irreducible k-points) on 4 vCPUs (Intel Xeon), summing to 27 s.", "Together these used 32 vCPU-minutes."]}}